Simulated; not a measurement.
{"formula": "CaMg2Rh", "space_group": "Pnma", "property": "surface energy and work function", "of": {"face": "(1 0 0)", "termination": "2 Mg, with Rh at 0.30 Å beneath it as cut"}, "method": {"name": "r²SCAN on a slab", "program": "dft", "known_error": "In our r²SCAN tests, work functions were 0.2 eV too low on average and up to 0.7 (37 faces of 16 crystals), and five elements' mean surface energies within 21% of measurement; compounds' are untested."}, "notes": ["The surface stress is rough: in our test on one face of a metal, it went from 0.8 to 1.9 N/m with the mesh and the thickness.", "The cut breaks 18.0 Ca–Mg (3.37 to 3.46 Å), 9.0 Mg–Mg (3.26 Å), 9.0 Mg–Rh (2.72 Å) and 4.5 Ca–Rh (2.92 Å) bonds per nm², for the two new faces together.", "The slab is bare and stoichiometric. A learned potential (PET-OMat) chose its cut and starting positions, from which r²SCAN relaxed it. A reconstruction may have been missed, and no other thickness was tried."], "values": {"surface_energy_J_per_m2": 1.05, "work_function_eV": 3.49, "tensile_surface_stress_averaged_over_directions_N_per_m": 0.4, "outer_atoms_move_out_from_slab_middle_A": {"Mg": -0.01}}, "structure": {"cell": {"a": 7.838, "b": 7.835, "c": 5.68}, "sites": [["Ca", "4c", 0.0343, 0.25, 0.0973], ["Mg", "8d", 0.1652, 0.0578, 0.6043], ["Rh", "4c", 0.3728, 0.25, 0.8809]], "relaxed_in": "r²SCAN", "starting_structure": "a calculated one from the Materials Cloud three-dimensional crystals database, as copied in the data set Massive Atomic Diversity", "slab": {"atoms": 32, "thickness_A": 15.7, "surface_cell": {"a": 5.68, "b": 7.84, "gamma": 90.0}}}, "ground_state": {"method": "r²SCAN", "program": "dft", "energy_above_hull_meV_per_atom": 0, "magnetic_order": "none"}, "notes_on_the_results": {"notes": ["Another cut of this face gives 1.13 J/m²."]}, "run_times": {"this_property": ["The learned potential PET-OMat, first guess at the structure, which DFT may not use (16 atoms): 10 s on 4 vCPUs (AMD EPYC).", "The learned potential PET-OMat, screening and relaxations of candidate slabs, 3 runs (at most 112 atoms): from 64 s (1 face) to 4.1 min (13 faces) on 16 vCPUs (AMD EPYC), summing to 6.7 min.", "r²SCAN relaxation in a fixed cell, 4 runs (cell with vacuum): from 28 s (32 atoms, 35 k-points, 3 steps) to 69 s (32 atoms, 35 k-points, 4 steps) on 16 vCPUs (AMD EPYC), summing to 3.2 min.", "r²SCAN single point, 7 runs: from 20 s (16 atoms, 630 k-points) to 97 s (32 atoms, 70 k-points, cell with vacuum) on 16 vCPUs (AMD EPYC), summing to 5.6 min.", "Together these used 4.2 vCPU-hours.", "These runs were for 4 cuts of its faces together."]}}